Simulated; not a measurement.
{"formula": "Ba2LaAg5S6", "space_group": "C2/m", "property": "point defect", "of": {"defect": "N on S's site", "site": ["S", "4i", 0.1322, 0, 0.4477]}, "method": {"name": "HSE06 supercell at one k-point, with the atoms held where r²SCAN left them after a search in PBEsol, and corrected for its size", "program": "VASP 6.6.1, with our DFT code for the band gap and the permittivities, and pydefect 0.10.1 for the correction"}, "notes": ["Only the nearest neighbours are listed, so longer bonds may be left out.", "The remaining notes are on the crystal's structure and ground state.", "r²SCAN puts Cu's and Ag's filled d levels too high, so such a compound's gap is typically 0.6 to 1.1 eV too narrow, and can close."], "caution": "Some of these results are doubtful; see the notes after them.", "values": {"host_band_gap_eV": 2.25, "stable_charges": [1, -1], "transition_levels": [{"charges": "+1/-1", "above_valence_band_eV": 0.47, "below_conduction_band_eV": 1.78}]}, "structure": {"cell": {"a": 14.033, "b": 4.266, "c": 11.261, "beta": 94.75}, "sites": [["Ag", "2a", 0, 0, 0], ["Ag", "4i", 0.0195, 0, 0.2533], ["Ag", "4i", 0.3563, 0, 0.0358], ["Ba", "4i", 0.251, 0, 0.709], ["La", "2d", 0, 0.5, 0.5], ["S", "4i", 0.1322, 0, 0.4477], ["S", "4i", 0.1581, 0, 0.0996], ["S", "4i", 0.414, 0, 0.2574]], "relaxed_in": "r²SCAN", "starting_structure": "a measured one from the Crystallography Open Database"}, "ground_state": {"method": "r²SCAN", "program": "our DFT code", "energy_above_hull_meV_per_atom": 0, "magnetic_order": "none"}, "notes_on_the_results": {"notes": ["Charges from +3 to −1 were calculated, in a supercell of 56 atoms whose images lie 9.5 Å apart. There, at one mean-value k-point, away from Γ, VASP relaxed 18 defect structures with PBEsol, and then, with r²SCAN, the best at each charge that the defect held. A relaxation stops, often at its first step in the second functional, once it is predicted to gain under 4 meV more in the first or 8 meV in the second, and that gain is counted. One that runs out of steps may have up to 50 meV left. The size correction (after Kumagai and Oba) uses a static permittivity of 13.2 to 14.9 by axis. Of three sites it is on the one that is lowest at a charge of −1, by 0.10 and 0.64 eV in PBEsol. Its other charges were started only there, and on another site its levels may differ.", "VASP then ran HSE06 on four of the defect's structures and on the perfect cell, with the atoms held. Those are the states that were stable in r²SCAN or might become so, and the hybrid hasn't tested any other charge. The valence-band top is the perfect cell's highest level, moved by r²SCAN's step from its k-point to the true top, and the gap of 2.3 eV is HSE06's by our DFT code.", "As the Fermi level rises through the gap, the defect's charge goes from +1 to −1. (+1/−1) lies 0.47 eV above the valence-band top and 1.78 eV below the conduction-band bottom. It takes more than one electron at once (negative U), and there the charge 0 lies 0.19 eV higher.", "Counting from the valence-band top, the study from r²SCAN's energies, in the same gap, has (+1/−1) at 0.38 eV.", "At a charge of −1, it has 2 La at 2.29 Å, 1 Ag at 2.33 Å and 1 Ba at 3.19 Å, where S had 1 Ag at 2.59 Å, 2 La at 2.92 Å and 3 Ba at 3.26 to 3.29 Å (of which 2 Ba are now 3.60 to 3.66 Å away), and lies 0.5 Å off the site. At a charge of +1, it has 1 S at 1.77 Å, 2 La at 2.34 Å and 1 Ag at 2.38 Å, where S had 1 Ag at 2.59 Å, 2 La at 2.92 Å and 3 Ba at 3.26 to 3.29 Å (of which 3 Ba are now 4.19 to 4.90 Å away), and lies 1.9 Å off the site.", "Much of the conduction-band bottom lies on La, whose 4f levels r²SCAN misplaces, so the defect's levels are less sure than usual."], "on_the_method": {"known_error": "Only two deep acceptors' levels were checked, which were 0.06 and 0.13 eV deeper than measured."}}, "run_times": {"this_property": ["Our DFT code, r²SCAN single point (14 atoms, 36 k-points): 9 s on 4 vCPUs (AMD EPYC 9R45).", "Our DFT code, HSE06 single point with band energies (14 atoms, 36 k-points, bands at 2 k-points): 2.4 min on 16 vCPUs (AMD EPYC).", "Our DFT code, r²SCAN single point with band energies (14 atoms, 60 k-points, bands at 4 k-points): 10 s on 4 vCPUs (AMD EPYC).", "Our DFT code, r²SCAN DFPT Γ-point phonons, permittivity and Born charges with their ground state (14 atoms, 60 k-points, further k-points of its own for the field's response): 69 s on 16 vCPUs (AMD EPYC).", "pydefect, finite-size charge corrections, 25 runs: 2 to 3 s each on 4 vCPUs, summing to 57 s.", "Its runs, timed or not, include those on the perfect crystal, and the semilocal search for the defect's structures."]}}